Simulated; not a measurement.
{"formula": "NiS2O6", "space_group": "R3", "property": "orbital make-up of the electronic states", "method": {"name": "r²SCAN+U+rVV10 (U = 2.4 eV on Ni), with Löwdin's projections of the states", "program": "our DFT code", "known_error": "In our tests on eleven compounds of Cr to Ni, VASP's U, which acts on other orbitals than our DFT code's, gave the d states 1 to 9 points more of the valence edge, in one made the lowest empty state another band's, and moved the d states' centre up by up to 0.4 eV and the anion's p down by up to 0.6 in the five where those were compared, while another choice of orbitals often changes a share by 10 to 60% of itself."}, "notes": ["Our DFT code projects the states on free atoms' orbitals, made orthogonal by Löwdin's method, and our own script averages over energy, so counts and shares are approximate.", "A shell's centre is the mean energy of the middle 80% of its filled states, over all its element's atoms, and its marks are the means around their 10% and 90% points. Its count includes its share of the bonds, so a formally empty shell has one too.", "Energies are from the valence-band top, and states are counted down to −12 eV. A shell may have gaps between its marks, so its centre is a mean and needn't be a level. Weight in a distant band can pull a mark far out, and the centre too.", "The U lowers the filled states of the shell that it acts on and raises the empty ones, so these figures depend on its size.", "The shares of the highest filled and the lowest empty state are means over any states that are degenerate with them. Those within 0.3 eV can differ, since a flatter band nearby can outweigh that state.", "The rest of the states lies in shells that aren't named, such as most elements' outer s, or in no orbital, as between the atoms. Most metals' empty p shells aren't projected on, so their neighbours' counts and shares take in part of that weight.", "The remaining notes are on the crystal's structure and ground state.", "In our tests on oxides of divalent Mn or Ni, the gap in r²SCAN with a U was mostly too narrow, by up to 1.8 eV.", "r²SCAN+U+rVV10 can choose the wrong magnetic order, or give one to a crystal that really has none."], "caution": "Some of these results are doubtful; see the notes after them.", "values": {"filled_shells": {"Ni 3d": {"electrons_per_atom": 8.2, "centre_eV": -2.81, "lower_mark_eV": -5.2, "upper_mark_eV": -1.2}, "S 3p": {"electrons_per_atom": 1.7, "centre_eV": -6.85, "lower_mark_eV": -11.4, "upper_mark_eV": -2.8}, "O 2p": {"electrons_per_atom": 4.8, "centre_eV": -3.24, "lower_mark_eV": -7.1, "upper_mark_eV": -0.6}}, "shares_within_0.3_eV_of_the_valence_band_top_percent": {"O 2p": 79, "Ni 3d": 7, "S 3p": 4, "the rest": 9}, "shares_within_0.3_eV_of_the_conduction_band_bottom_percent": {"Ni 3d": 85, "O 2p": 8, "S 3p": 3, "the rest": 4}, "shares_of_the_highest_filled_state_percent": {"O 2p": 74, "Ni 3d": 7, "S 3p": 7, "the rest": 12}, "shares_of_the_lowest_empty_state_percent": {"Ni 3d": 84, "O 2p": 7, "S 3p": 5, "the rest": 4}}, "structure": {"cell": {"a": 4.888, "c": 16.311}, "sites": [["Ni", "3a", 0, 0, 0], ["S", "3a", 0, 0, 0.27], ["S", "3a", 0, 0, 0.3977], ["O", "9b", 0.0621, 0.705, 0.9171], ["O", "9b", 0.0633, 0.3564, 0.0839]], "relaxed_in": "r²SCAN+U+rVV10 (U = 2.4 eV on Ni)", "starting_structure": "a calculated one from the Alexandria database"}, "ground_state": {"method": "r²SCAN+U+rVV10", "program": "our DFT code", "energy_above_hull_meV_per_atom": 133, "magnetic_order": "antiferromagnetic"}, "notes_on_the_results": {"notes": ["What a shell has below the lowest energy that is counted, as in the 2s bands of N, O and F, is left out, so its count can be short. That limit may run through a band here, so the marks and centres of S 3p may depend on it."]}, "run_times": {"this_property": ["Our DFT code, r²SCAN+U+rVV10 single point with density of states (18 atoms, 90 k-points, 910-point k-mesh for the density of states, spin-polarised): 2.1 min on 16 vCPUs (AMD EPYC)."]}}